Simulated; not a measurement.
{"formula": "Ca3NiGe3", "space_group": "C2/m", "property": "plasma frequency and Fermi velocity", "method": {"name": "r²SCAN", "program": "The DFT code and BoltzTraP2 26.3.1", "known_error": "In our tests on 28 metals, its plasma frequencies missed the measured ones by 13% in the median and were mostly too high, most of all in the magnets Fe and FeSn, at 1.7 and 2.6 times the measured."}, "notes": ["BoltzTraP2 interpolated the bands from 614 irreducible k-points. The sums over the Fermi surface are at 300 K, without spin–orbit coupling. The plasma frequency is Drude's, unscreened. All electrons are taken to have one mean free path λ, which isn't calculated. Correlations that make electrons heavier are left out."], "structure": {"cell": {"a": 10.674, "b": 4.344, "c": 14.026, "beta": 110.76}, "sites": [["Ca", "4i", 0.0296, 0, 0.3845], ["Ca", "4i", 0.0995, 0, 0.9198], ["Ca", "4i", 0.2452, 0, 0.2328], ["Ni", "4i", 0.2548, 0, 0.598], ["Ge", "4i", 0.3501, 0, 0.4586], ["Ge", "4i", 0.3908, 0, 0.9222], ["Ge", "4i", 0.4534, 0, 0.7596]], "relaxed_in": "r²SCAN", "starting_structure": "a calculated one from the Alexandria database"}, "values": {"plasma_frequency_eV": 2.9, "rms_fermi_velocity_1e5_m_per_s": 4.44, "resistivity_times_mean_free_path_1e-16_ohm_m2": 27.6, "lowest_plasma_frequency_eV": 2.08, "highest_plasma_frequency_eV": 3.92, "resistivity_times_mean_free_path_along_best_axis_1e-16_ohm_m2": 15.8, "resistivity_times_mean_free_path_along_worst_axis_1e-16_ohm_m2": 50.5}, "ground_state": {"method": "r²SCAN", "program": "dft", "energy_above_hull_meV_per_atom": 9, "magnetic_order": "none"}, "notes_on_the_results": {"notes": ["The plasma frequency is 3.92 eV along b, 2.35 at 2° from [101] and 2.08 at 19° from [10−1], with a root mean square of 2.90. On their own k-mesh, these sums have 0.36 states per eV and atom at the Fermi level.", "The resistivity times λ is 15.8 × 10⁻¹⁶ Ω m² along b, 39.1 at 3° from [101] and 50.5 at 19° from [10−1], with a harmonic mean of 27.6."]}, "run_times": {"this_property": ["r²SCAN single point with band energies, 5 runs (14 atoms, 144 k-points): from 17 s (bands at 82 k-points) to 52 s (bands at 320 k-points) on 16 vCPUs (AMD EPYC), summing to 3.2 min.", "BoltzTraP2, band interpolation and Boltzmann transport, 3 runs (14 atoms, 6 bands): from 2 s (82 irreducible k-points) to 3 s (614 irreducible k-points) on 4 vCPUs (AMD EPYC), summing to 8 s.", "Together these used 52 vCPU-minutes."]}}